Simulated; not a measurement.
{"formula": "YbPdGe", "space_group": "Imm2", "property": "magnetic ground state among collinear orders", "method": {"name": "r²SCAN", "program": "dft", "known_error": "On compounds of Ce, Yb and the actinides in our tests, it told rightly whether a magnet has a net moment or is an antiferromagnet in 29 of 41, and gave moments to 30 of 43 that have no magnetic order. Its competing phases and elements may have used any of our builds. Put on one zero, their energies agreed within 0.13 meV per atom in nine of ten, but about one magnetic run in fifty ended in another state."}, "notes": ["The moments are spins alone, and a site's is that within a sphere whose radius is about 0.4 of its atom's shortest bond.", "A label such as Yb2 counts that element's sites, in the structure's order.", "The values with spin–orbit coupling rest on a further run, with no atom moved and the spins started along c. All the others leave it out.", "A real form can lie above another if it is made at high pressure or temperature. DFT can also misrank two forms, as r²SCAN puts rutile above anatase, and hcp Co above bcc.", "r²SCAN binds trivalent Yb too weakly, by about 0.6 eV for each Yb atom beyond its usual error, and divalent YbCl₂ by 0.4, in our tests against measurement. It also puts Yb's filled 4f levels too high, which narrows the gap of a compound of divalent Yb or closes it."], "caution": "Some of these results are doubtful; see the notes after them.", "structure": {"cell": {"a": 4.386, "b": 21.026, "c": 7.515}, "sites": [["Yb", "2a", 0, 0, 0], ["Yb", "2b", 0, 0.5, 0.0888], ["Yb", "4d", 0, 0.1652, 0.0912], ["Yb", "4d", 0, 0.3323, 1.0003], ["Pd", "4d", 0, 0.0711, 0.3794], ["Pd", "4d", 0, 0.2316, 0.7127], ["Pd", "4d", 0, 0.3962, 0.3774], ["Ge", "4d", 0, 0.0988, 0.7079], ["Ge", "4d", 0, 0.2669, 0.3846], ["Ge", "4d", 0, 0.4369, 0.7066]], "relaxed_in": "r²SCAN", "starting_structure": "a calculated one from the Materials Project"}, "values": {"magnetic_order": "ferrimagnetic", "kind_of_order_is_decided_in_this_method": false, "net_moment_μB_per_formula_unit": 0.02, "magnetisation_T": 0.004, "site_moments_μB": {"Yb2": -0.33, "Yb3": -0.09, "Yb4": 0.31}, "spin_polarisation_at_fermi_level_percent": -7, "with_spin_orbit": {"sizes_of_spin_moments_μB": {"Yb": 0.15}}, "without_it_on_the_same_k_points": {"sizes_of_spin_moments_μB": {"Yb": {"from": 0.03, "to": 0.33}}}, "list_of_orders": [{"order": "spins opposed in all of the Yb2–Yb4 pairs at 3.59 Å, all of the Yb2–Yb2 pairs at 4.39 Å and half of the Yb4–Yb4 pairs at 5.56 Å", "energy_meV_per_magnetic_atom": -0.6}, {"order": "spins opposed in all of the Yb2–Yb4 pairs at 3.59 Å, none of the Yb2–Yb2 pairs at 4.39 Å and all of the Yb4–Yb4 pairs at 5.56 Å", "energy_meV_per_magnetic_atom": -0.5}, {"order": "the ground state's order (spins opposed in all of the Yb2–Yb4 pairs at 3.59 Å, none of the Yb2–Yb2 pairs at 4.39 Å and none of the Yb4–Yb4 pairs at 5.56 Å)", "energy_meV_per_magnetic_atom": -0.1}, {"order": "parallel spins", "energy_meV_per_magnetic_atom": 0}]}, "measured": ["The measured magnetic order is ferromagnetic, non-collinear, with weak antiferromagnetic components, by neutron diffraction, on a powder, at low temperature (Tsujii et al., Journal of Physics Condensed Matter, 2015).", "A real order can be non-collinear, or repeat over a longer distance than any of the few arrangements that are calculated."], "ground_state": {"method": "r²SCAN", "program": "dft", "energy_above_hull_meV_per_atom": 8}, "notes_on_the_results": {"notes": ["By their coarse meshes of k-points, the list's energies can be several meV off.", "The polarisation is averaged over about 0.1 eV, and is negative since it favours the minority spin.", "The crystal lies 8 meV per atom above another structure of this formula, one built by analogy with a form of HoPdGe, in space group Pmmn.", "The magnetic order is undecided, since the lowest states are too close to rank with confidence. The values are for one of them. Spins are opposed in all of the Yb2–Yb4 pairs at 3.59 Å and in none of the Yb2–Yb2 pairs at 4.39 Å. DFT often gives a metal weak moments that the real one lacks, so this one's may not be real.", "This is the lowest state found from ten collinear starts. The list's distances and energies, per magnetic atom, are from rougher runs with fewer k-points, on the structure relaxed from parallel spins. With the full k-points, and relaxed only where that promised a gain, this state lies 0.2 meV per magnetic atom below parallel spins. Relaxing this order promised next to no gain, so its structure is the one to which the parallel start relaxed. The order that is lowest in the list ends 0.3 meV per magnetic atom above this one. The list leaves out further states, from −0.1 up. The atoms that count as magnetic here are half of the Yb.", "Spin–orbit coupling takes the ground state's density of states at the Fermi level from 1.23 to 2.50 per eV per atom. So large a change may come from a sharp peak, and is then unreliable."]}}